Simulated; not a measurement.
{"formula": "ZnTeO4", "space_group": "Pnc2", "property": "Bader charges", "method": {"name": "r²SCAN, with Bader's analysis of the density", "program": "our DFT code", "known_error": "In our tests on over 100 crystals, our DFT code's and VASP's mean charges of an element differed by 0.01 e in the median, and by about 0.3 e at most, in perchlorates, where our DFT code's match a calculation with all the electrons."}, "notes": ["A Bader charge is not an oxidation state: in a salt it's usually smaller, and in an alloy it also counts how the atoms share the space.", "Our own script averages the atoms' charges, and gives any maximum of the density on a bond between two like atoms of a non-metal or metalloid to those atoms.", "The values leave out spin–orbit coupling.", "The remaining notes are on the crystal's structure and ground state.", "The gap of an oxide of Zn, Cd, In or tetravalent Sn in r²SCAN is often half the real one."], "values": {"mean_charges_e": {"Zn": 1.45, "Te": 3.42, "O": -1.22}, "mean_basin_volumes_Å3": {"Zn": 8.8, "Te": 8.7, "O": 12.2}}, "structure": {"cell": {"a": 5.148, "b": 4.609, "c": 5.583}, "sites": [["Zn", "2a", 0, 0, 0], ["Te", "2b", 0.5, 0, 0.324], ["O", "4c", 0.1933, 0.2094, 0.2903], ["O", "4c", 0.3411, 0.7439, 0.5619]], "relaxed_in": "r²SCAN", "starting_structure": "a calculated one from the Alexandria database"}, "ground_state": {"method": "r²SCAN", "program": "our DFT code", "energy_above_hull_meV_per_atom": 23, "magnetic_order": "none"}, "notes_on_the_results": {"notes": ["The remaining notes are on the crystal's structure and ground state.", "The crystal lies 23 meV per atom above another structure of this formula, one built by analogy with a form of CuTeO₄, in space group Pbcn."]}, "run_times": {"this_property": ["Our DFT code, r²SCAN single point with Bader charges (12 atoms, 300 k-points): 29 s on 4 vCPUs (AMD EPYC)."]}}